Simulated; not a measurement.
{"formula": "Ce2GaAl5", "space_group": "Amm2", "property": "magnetic ground state among collinear orders", "method": {"name": "r²SCAN", "program": "dft", "known_error": "On compounds of Ce, Yb and the actinides in our tests, it told rightly whether a magnet has a net moment or is an antiferromagnet in 29 of 41, and gave moments to 30 of 43 that have no magnetic order. Its competing phases and elements may have used any of our builds. Put on one zero, their energies agreed within 0.13 meV per atom in nine of ten, but about one magnetic run in fifty ended in another state."}, "notes": ["The moments are spins alone, and a site's is that within a sphere whose radius is about 0.4 of its atom's shortest bond.", "A label such as Ce1 counts that element's sites, in the structure's order.", "r²SCAN leaves the 4f electron of trivalent Ce at the Fermi level, which can make an insulator a metal. A partly filled 4f shell has several states in r²SCAN, and a calculation can end in one that is up to 0.1 eV per atom above the lowest.", "r²SCAN can give a metal moments that are too large, or that the real one lacks, and can choose the wrong order.", "The moment on Ce is the spin alone, without the orbital moment, which opposes the spin and is usually larger."], "caution": "Some of these results are doubtful; see the notes after them.", "structure": {"cell": {"a": 4.558, "b": 6.529, "c": 11.341}, "sites": [["Ce", "2a", 0, 0, 0], ["Ce", "2b", 0.5, 0, 0.3346], ["Ga", "2a", 0, 0, 0.5262], ["Al", "2b", 0.5, 0, 0.8084], ["Al", "4d", 0, 0.2093, 0.736], ["Al", "4e", 0.5, 0.2105, 0.5984]], "relaxed_in": "r²SCAN", "starting_structure": "a calculated one from the Open Quantum Materials Database"}, "values": {"magnetic_order": "antiferromagnetic", "kind_of_order_is_decided_in_this_method": false, "net_moment_μB_per_formula_unit": 0.0, "site_moments_μB": {"Ce1": [0.87, -0.87], "Ce2": [0.88, -0.88]}, "list_of_orders_from_another_structure_or_filling": [{"order": "spins opposed in all of the Ce1–Ce2 pairs at 4.41 Å, none of the Ce1–Ce1 pairs at 4.56 Å, none of the Ce2–Ce2 pairs at 4.56 Å and none of the Ce1–Ce1 pairs at 6.54 Å", "energy_meV_per_magnetic_atom": -23}, {"order": "the ground state's order (spins opposed in half of the Ce1–Ce2 pairs at 4.41 Å, all of the Ce1–Ce1 pairs at 4.56 Å, all of the Ce2–Ce2 pairs at 4.56 Å and 2/3 of the Ce1–Ce1 pairs at 6.54 Å)", "energy_meV_per_magnetic_atom": -23}, {"order": "spins opposed in half of the Ce1–Ce2 pairs at 4.41 Å, all of the Ce1–Ce1 pairs at 4.56 Å, none of the Ce2–Ce2 pairs at 4.56 Å and 2/3 of the Ce1–Ce1 pairs at 6.54 Å", "energy_meV_per_magnetic_atom": -22}, {"order": "parallel spins", "energy_meV_per_magnetic_atom": 0}]}, "ground_state": {"method": "r²SCAN", "program": "dft", "energy_above_hull_meV_per_atom": 6}, "notes_on_the_results": {"notes": ["By their coarse meshes of k-points, the list's energies can be several meV off.", "The runs in the list of orders had another structure, spin state or filling of the orbitals than the ground state, so their energies don't measure the coupling of its spins.", "The magnetic order is undecided, since the lowest states are too close to rank with confidence. One of them has a net moment of 1.8 μB per formula unit, and the values are for another. Spins are opposed in half of the Ce1–Ce2 pairs at 4.40 Å and in half at 4.43 Å. The spins form alternating (111) layers, 3.5 Å apart.", "This is the lowest state found from 11 collinear starts. The list's distances and energies, per Ce, are from rougher runs with fewer k-points, on the structure to which parallel spins first relaxed. With the two compared states relaxed and with the full k-points, this state lies 3.7 meV per Ce below parallel spins. The order that is lowest in the list was relaxed too, and ended clearly higher. The list leaves out further states, from −20 up.", "Parallel spins gain 21 meV per Ce by a distortion that changes the crystal's symmetry, to which an opposed order led, and the comparison allows for that. Much of that gain may come from another filling of the f orbitals, and not from the atoms' moves.", "In its magnetic order, a distortion shifts atoms by up to 0.01 Å, which is averaged out in the structure that is given."]}}